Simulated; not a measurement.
{"formula": "HfZrN", "space_group": "P3m1", "property": "relaxed structure and formation energy", "method": {"name": "r²SCAN", "program": "dft", "known_error": "On compounds other than oxides and halides in our tests, it missed measured formation enthalpies by 0.06 eV per atom and volumes by 1.6% on average. Its competing phases and elements may have used any of our builds. Put on one zero, their energies agreed within 0.13 meV per atom in nine of ten, but about one magnetic run in fifty ended in another state."}, "notes": ["A learned potential took the relaxation's first steps, and DFT finished it. No distortion of lower symmetry was looked for, except any that an order of spins or orbitals brings, so the crystal may be unstable against one.", "The values with spin–orbit coupling rest on a further run, with no atom moved and the spins started along c. All the others leave it out.", "The hull is built from a list of measured and predicted phases of these elements, in the same method. Most of those were relaxed by a learned potential and then loosely by DFT, which in a few left the potential's cell as it was.", "In our tests the cohesive energies of 22 transition metals missed by 0.4 eV per atom on average, and a compound carries its elements' errors in proportion.", "The states at the Fermi level are averaged over about 0.1 eV.", "The formation energy is relative to hcp Hf, ω-Zr (lower in r²SCAN than its usual form) and N₂ molecules.", "Our list of phases has no other structure of this formula, so none was compared."], "caution": "Some of these results are doubtful; see the notes after them.", "structure": {"cell": {"a": 3.255, "c": 5.215}, "sites": [["Hf", "1a", 0, 0, 0], ["Zr", "1b", "1/3", "2/3", 0.4882], ["N", "1c", "2/3", "1/3", 0.2364]], "relaxed_in": "r²SCAN", "before_relaxation": {"source": "a calculated one from the Alexandria database", "space_group": "P3m1", "cell": {"a": 3.269, "c": 5.231}, "sites": [["Hf", "1a", 0, 0, 0], ["Zr", "1b", "1/3", "2/3", 0.4868], ["N", "1c", "2/3", "1/3", 0.2329]]}}, "values": {"formation_energy_eV_per_atom": -1.35, "energy_above_hull_meV_per_atom": 20, "cohesive_energy_eV_per_atom": 6.96, "band_gap_eV": 0.0, "states_at_fermi_level_per_eV_per_atom": 0.82, "unenhanced_sommerfeld_coefficient_mJ_per_K2_per_mol_of_atoms": 1.92, "density_g_per_cm3": 9.85, "volume_Å3_per_atom": 15.95, "magnetic_order": "ferromagnetic", "kind_of_order_is_decided_in_this_method": false, "net_moment_μB_per_formula_unit": 0.21, "formation_energy_with_spin_orbit_eV_per_atom": -1.352, "band_gap_with_spin_orbit_eV": 0.0, "states_at_fermi_level_with_spin_orbit_per_eV_per_atom": 0.83, "dimensions_of_bonding": 3, "is_polar": true, "nearest_neighbours_Å": {"Hf–N": 2.25, "Zr–N": 2.29}, "neighbours": {"Hf": "3 N at 2.25 Å, 6 Zr (3 at 3.16 and 3 at 3.26 Å) and 6 Hf at 3.25 Å", "Zr": "3 N at 2.29 Å, 6 Hf (3 at 3.16 and 3 at 3.26 Å) and 6 Zr at 3.25 Å", "N": "3 Hf at 2.25 Å and 3 Zr at 2.29 Å [NHf₃Zr₃ octahedron]"}, "lowest_mixture_of_other_formulas": [{"formula": "Zr2N", "space_group": "P4_2/mnm", "share_of_atoms": 0.5, "formation_energy_eV_per_atom": -1.38, "structure_is_from": "the Materials Project"}, {"formula": "Hf3N2", "space_group": "R-3m", "share_of_atoms": 0.278, "formation_energy_eV_per_atom": -1.608, "structure_is_from": "the Materials Project"}, {"formula": "Hf3N", "space_group": "P6_322", "share_of_atoms": 0.222, "formation_energy_eV_per_atom": -1.051, "structure_is_from": "Alexandria"}], "energy_above_that_mixture_meV_per_atom": 20}, "notes_on_the_results": {"notes": ["Its moments are too faint for the states to be ranked, so the kind of order isn't decided.", "Through its 3 N, Hf shares edges with 3 Zr, and corners with 6 Hf (Hf–N–Hf 93°) and 3 Zr. Through its 3 N, Zr shares edges with 3 Hf, and corners with 3 Hf and 6 Zr (Zr–N–Zr 90°).", "The relaxed crystal is itself among the listed phases, one from Alexandria.", "DFT often gives a metal weak moments that the real one lacks, so this one's may not be real."]}, "run_times": {"relaxation_and_ground_state": ["The learned potential PET-MAD, first guess at the structure, which DFT may not use (3 atoms): 17 s on 4 vCPUs (AMD EPYC).", "r²SCAN single point, 11 runs: from 4 s (3 atoms, 240 k-points, spin-polarised) to 30 s (6 atoms, 486 k-points, spin-polarised, light settings) on 4 vCPUs (AMD EPYC), summing to 2.2 min.", "r²SCAN single point (6 atoms, 576 k-points, spin-polarised, light settings): 11 s on 16 vCPUs (AMD EPYC).", "r²SCAN relaxation (3 atoms, 972 k-points, spin-polarised, 6 steps): 19 s on 4 vCPUs (AMD EPYC).", "r²SCAN relaxation (3 atoms, 5,200 k-points, spin-polarised, 5 steps): 31 s on 16 vCPUs (AMD EPYC).", "r²SCAN single point with band energies (3 atoms, 5,200 k-points, bands at 529 k-points, spin-polarised): 17 s on 16 vCPUs (AMD EPYC).", "r²SCAN single point with density of states (3 atoms, 3,300 k-points, spin-polarised): 37 s on 4 vCPUs (AMD EPYC).", "r²SCAN+SOC single point with density of states (3 atoms, 3,300 k-points): 68 s on 16 vCPUs (AMD EPYC).", "Together these used 48 vCPU-minutes."]}}